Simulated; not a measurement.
{"formula": "Cs2HgSe2", "space_group": "Pbam", "property": "relaxed structure and ground state", "method": {"name": "PBE", "program": "dft", "in_general": "The crystal is relaxed with density functional theory in a plane-wave PAW code, using PBE, a GGA functional, with spin. DFT starts from a learned potential's guess (PET-MAD or PET-OMat) where that lies near the starting structure, and from the starting structure too where the guess goes far. A few collinear magnetic orders are tried wherever a moment survives, and the relaxation keeps the starting symmetry unless such an order lowers it. All this is at 0 K, for perfectly ordered crystals, without zero-point energy, spin–orbit coupling, a Hubbard U or long-range dispersion forces."}, "structure": {"cell": {"a": 8.455, "b": 10.618, "c": 4.867}, "sites": [["Cs", "4g", 0.1119, 0.3336, 0], ["Hg", "2b", 0, 0, 0.5], ["Se", "4h", 0.2339, 0.5933, 0.5]], "relaxed_in": "PBE", "starting_structure": "a measured one from the Crystallography Open Database", "before_relaxation": {"space_group": "Pbam", "cell": {"a": 8.185, "b": 10.33, "c": 4.711}, "sites": [["Cs", "4g", 0.1078, 0.3331, 0], ["Hg", "2b", 0, 0, 0.5], ["Se", "4h", 0.2302, 0.5944, 0.5]]}}, "values": {"volume_Å3_per_atom": 43.69, "density_g_per_cm3": 4.75, "formation_energy_eV_per_atom": -0.897, "band_gap_eV": 1.83, "least_direct_gap_eV": 1.85, "magnetic_order": "none"}, "measured": ["Measured at 100 K: a = 8.185 Å, b = 10.330 Å and c = 4.711 Å (Donsbach and Dehnen, Inorganic Chemistry Frontiers, 2016; COD 4349600). The relaxed volume is 9.7% larger. In the measured cell, the relaxed fractional coordinates put every atom within 0.04 Å of its measured place."], "notes_on_the_results": {"notes": ["Relaxed Cs₂HgSe₂: space group Pbam, 10 atoms in the primitive cell, 43.69 Å³ per atom, 4.75 g/cm³", "Neighbours: Cs has 6 Se (2 at 3.76, 2 at 3.82 and 2 at 3.88 Å) [CsSe₆ trigonal prism]. Hg has 2 Se at 2.46 Å (180° apart). Se has 1 Hg at 2.46 Å and 6 Cs (2 at 3.76, 2 at 3.82 and 2 at 3.88 Å).", "Formation energy: −0.897 eV per atom, from bcc Cs (space group Im-3m), bcc Hg (space group Im-3m; PBE puts this form 12 meV per atom lower than α-Hg) and trigonal Se (space group P3_121).", "Magnetism: no moments survive from a start with parallel spins.", "Band gap (PBE): 1.83 eV, indirect, from the zone-boundary point k = (0.5, 0, 0) to Γ. The least direct gap is 1.85 eV, at Γ. Here k is in the reciprocal axes of the conventional cell."]}, "run_times": {"this_calculation": ["PBE single point (10 atoms, 45 k-points, spin-polarised): 14 s on 4 vCPUs (AMD EPYC).", "PBE relaxation (10 atoms, 45 k-points, 6 steps): 19 s on 4 vCPUs (AMD EPYC).", "PBE relaxation (10 atoms, 96 k-points, 2 steps): 7 s on 16 vCPUs (AMD EPYC).", "PBE single point with band energies, 2 runs (10 atoms, 24 k-points): 7 s (bands at 8 k-points) and 20 s (bands at 57 k-points) on 4 vCPUs (AMD EPYC).", "Together these used 5.9 vCPU-minutes."]}}